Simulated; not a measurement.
{"formula": "Na4MgTeO6", "space_group": "C2", "property": "relaxed structure and formation energy", "method": {"name": "r²SCAN", "program": "dft", "known_error": "On oxides and halides in our tests, it missed measured formation enthalpies by 0.07 eV per atom and volumes by 1% on average. Its competing phases and elements may have used any of our builds. Put on one zero, their energies agreed within 0.13 meV per atom in nine of ten, but about one magnetic run in fifty ended in another state."}, "notes": ["A learned potential took the relaxation's first steps, and DFT finished it. No distortion of lower symmetry was looked for, except any that an order of spins or orbitals brings, so the crystal may be unstable against one.", "The values with spin–orbit coupling rest on a further run, with no atom moved. All the others leave it out.", "The hull is built from a list of measured and predicted phases of these elements, in the same method. Most of those were relaxed by a learned potential and then loosely by DFT, which in a few left the potential's cell as it was.", "A label such as Na1 counts that element's sites, in the structure's order.", "The formation energy is relative to bcc Na, hcp Mg, trigonal Te and O₂ molecules.", "The gap in r²SCAN is typically 20 to 30% too narrow, by our tests."], "structure": {"cell": {"a": 5.449, "b": 9.397, "c": 5.67, "beta": 109.25}, "sites": [["Na", "2a", 0, 0, 0], ["Na", "2a", 0, 0.3177, 0], ["Na", "2a", 0, 0.6637, 0], ["Na", "2b", 0, 0.1597, 0.5], ["Mg", "2b", 0, 0.8273, 0.5], ["Te", "2b", 0, 0.4927, 0.5], ["O", "4c", 0.2001, 0.6477, 0.7077], ["O", "4c", 0.225, 0.4811, 0.296], ["O", "4c", 0.2361, 0.351, 0.709]], "relaxed_in": "r²SCAN", "before_relaxation": {"source": "a guess, made by putting other elements into another crystal's structure, and relaxing or resizing it with learned potentials", "space_group": "C2", "cell": {"a": 5.442, "b": 9.384, "c": 5.672, "beta": 109.22}, "sites": [["Na", "2a", 0, 0, 0], ["Na", "2a", 0, 0.3174, 0], ["Na", "2a", 0, 0.663, 0], ["Na", "2b", 0, 0.1601, 0.5], ["Mg", "2b", 0, 0.8279, 0.5], ["Te", "2b", 0, 0.4931, 0.5], ["O", "4c", 0.2012, 0.6489, 0.7086], ["O", "4c", 0.2262, 0.4815, 0.2948], ["O", "4c", 0.2375, 0.3506, 0.7098]]}}, "values": {"formation_energy_eV_per_atom": -1.934, "energy_above_hull_meV_per_atom": 0, "cohesive_energy_eV_per_atom": 4.05, "band_gap_eV": 3.5, "gap_is_direct": false, "least_direct_gap_eV": 3.68, "density_g_per_cm3": 4.12, "volume_Å3_per_atom": 11.42, "magnetic_order": "none", "formation_energy_with_spin_orbit_eV_per_atom": -1.928, "band_gap_with_spin_orbit_eV": 3.5, "least_direct_gap_with_spin_orbit_eV": 3.68, "dimensions_of_bonding": 3, "is_polar": true, "nearest_neighbours_Å": {"Te–O": 1.95, "Mg–O": 2.13, "Na–O": 2.27}, "neighbours": {"Na1, Na2 and Na3": "6 O at 2.27 to 2.60 Å [NaO₆ octahedron, uneven bonds, angles 72 to 108°]", "Na4": "6 O (2 at 2.29, 2 at 2.30 and 2 at 2.31 Å) [NaO₆ octahedron, angles 77 to 99°]", "Mg": "6 O (2 at 2.13, 2 at 2.14 and 2 at 2.16 Å) [MgO₆ octahedron, angles 76 to 96°]", "Te": "6 O (2 at 1.95 and 4 at 1.96 Å) [TeO₆ octahedron, angles 84 to 94°]", "O1, O2 and O3": "1 Te at 1.95 to 1.96 Å, 1 Mg at 2.13 to 2.16 Å and 4 Na at 2.27 to 2.60 Å"}, "shortest_distances_of_other_pairs_Å": {"Na–Na": 2.99, "Na–Mg": 3.12}, "lowest_mixture_of_other_formulas": [{"formula": "Na4TeO5", "space_group": "P-1", "share_of_atoms": 0.833, "formation_energy_eV_per_atom": -1.699, "structure_is_from": "the Materials Project"}, {"formula": "MgO", "space_group": "Fm-3m", "share_of_atoms": 0.167, "formation_energy_eV_per_atom": -2.973, "structure_is_from": "the Materials Project"}], "energy_above_that_mixture_meV_per_atom": -23}, "notes_on_the_results": {"notes": ["Through their 6 O, Na1 to Na3 each share edges with 8 Na, 2 Mg and 2 Te, and corners with 2 Na (Na–O–Na 163 to 165°), 2 Mg and 2 Te. Through its 6 O, Na4 shares edges with 6 Na, 3 Mg and 3 Te, and corners with 6 Na (Na–O–Na 163 to 165°). Through its 6 O, Mg shares edges with 9 Na and 3 Te, and corners with 6 Na. Through its 6 O, Te shares edges with 9 Na and 3 Mg, and corners with 6 Na.", "Another structure of this formula, one built by analogy with a form of Na₄CoTeO₆, in space group P2/c, lies 1 meV per atom below the crystal, which counts as a tie, and has nearly the same volume.", "The relaxed crystal is itself among the listed phases, one built by analogy with a form of Na₄ZnTeO₆.", "No moments survive from a start with parallel spins.", "The band gap is indirect, from a point near k = (0.51, 0, 0.3) to Γ. The least direct gap lies at Γ. Here k is in the reciprocal axes of the conventional cell."]}, "run_times": {"relaxation_and_ground_state": ["The learned potential PET-MAD, first guess at the structure, which DFT may not use (12 atoms): 11 s on 4 vCPUs (Intel Xeon).", "r²SCAN single point, 3 runs (12 atoms): from 10 s (45 k-points) to 38 s (256 k-points) on 4 vCPUs, summing to 63 s.", "r²SCAN relaxation (12 atoms, 84 k-points, 5 steps): 15 s on 4 vCPUs (AMD EPYC).", "r²SCAN single point with band energies (12 atoms, 84 k-points, bands at 151 k-points): 8 s on 16 vCPUs (AMD EPYC).", "r²SCAN single point with band energies (12 atoms, 84 k-points, bands at 15 k-points): 20 s on 4 vCPUs (Intel Xeon).", "r²SCAN+SOC single point with band energies (12 atoms, 45 k-points, bands at 13 k-points): 8 s on 16 vCPUs (AMD EPYC).", "Together these used 12 vCPU-minutes."]}}